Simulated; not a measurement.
{"material": "amorphous SiO₂/largely crystalline HfO₂ with an oxide layer of 50% Ca and 50% Zr", "family": "dipole layers between amorphous silica and largely crystalline hafnia", "design": {"dopant": "Zr", "codopant": "Ca", "share": 50}, "added_cations_1e14_per_cm2": {"Ca": 3.63, "Zr": 3.63}, "method": "Learned potentials made this structure. NEP89 quenched the two films, and PET-MAD relaxed them, and then, with every mass set to 25 u, melted the middle of the stack at 5000 K, held it at 3200 K for 4.5 ps, cooled it to 1400 K in 9 ps and then to 100 K, and relaxed it. r²SCAN at 500 eV (PAW, Γ point, dipole correction) then relaxed it for up to 12 steps, towards 0.12 eV/Å. Atoms tagged 0 stayed where the potentials put them, and those tagged 2 moved as one body. The undoped stacks' and crystalline oxides' values were calculated beforehand in the DFT code, with the same PAW files. A threshold shift is the vacuum step of a blank, which is the same stack with a layer of HfO₂, less this stack's.", "check_against_measurements": "This method missed its check: for six elements, differences between mean shifts were 0.32 V off, where 0.25 was allowed and predicting no change gives 0.44. That supports a large change's direction, and not its size. The other quantities are unchecked. No measured shift was compared for Ca. No measured shift was compared for Zr.", "limits": "There is no silicon channel, gate metal or fixed charge, and the layer was put at the interface by hand. The potentials have no explicit long-range electrostatics. PET-MAD's energies favour large dipoles more than r²SCAN's do, so it probably exaggerates differences between layers. The slab's free faces can set its gap. The melt's height is fixed by an assumed volume for each oxide, which the added thickness mostly repeats.", "note": "This is one small glass. Its step scatters from glass to glass by 0.6 to 1.2 V, depending on the layer, so only the mean of many is a prediction. A state's shares are as the DFT code divides it among the atoms, and another division would give other shares.", "zero_of_the_shifts": "The blank only adds HfO₂ to HfO₂, which should shift nothing, yet its vacuum step lies 0.26 ± 0.05 V from that of the stack with no layer, for an unknown cause. So the zero of these shifts is unsure by about that much, and those from the blank were mostly more negative than the measured ones.", "threshold_shift_of_all_cells_V": {"mean": -0.482, "standard_error": 0.075, "cells": 127, "mean_from_the_stack_with_no_layer": -0.213}, "r2SCAN": {"vacuum_step_hafnia_less_silica_eV": -1.035, "slab_gap_eV": 4.032, "highest_filled_state_shares": {"O": 0.93, "Si": 0.01, "Hf": 0.01, "Zr": 0.01, "Ca": 0.04}, "lowest_empty_state_shares": {"O": 0.41, "Si": 0.0, "Hf": 0.57, "Zr": 0.02, "Ca": 0.0}, "threshold_shift_V": -0.26, "largest_force_left_eV_per_angstrom": 0.114, "dopants": {"Ca": {"effective_coordination_number": 5.08, "oxygen_bond_angstrom": 2.372, "share_of_its_oxygens_on_Si": 0.39, "share_of_its_oxygens_on_Hf": 0.44}, "Zr": {"effective_coordination_number": 5.19, "oxygen_bond_angstrom": 2.078, "share_of_its_oxygens_on_Si": 0.42, "share_of_its_oxygens_on_Hf": 0.47}}, "Si_O_Si_bridges": 43, "oxygens_on_one_Si": 10, "O_O_bonds": 0}, "structure_from_the_learned_potentials": {"cell_angstrom": [10.5, 10.5, 29.0], "elements": "O O Si O O O O Si O O O Si O O O Si O Si Si O O O O O O O Si O Si Si O O O Si O O Si O Si O Si O O O O Si O O Si O Si O O O O Si O O Si O O Si Si O O Si Si O Si Si O O O O Hf O O O O O O O O O Hf Hf O Hf Hf O O Hf O Hf O O O Hf O Hf Hf O O O O O O Hf Hf O O O Hf Hf O O Hf O Hf O O Hf O O O Hf O O O O Hf Hf O Hf O O O Hf O O O O Hf Hf Zr O O O O O O O Ca Ca Zr O Ca Zr O Zr O Ca O O", "tags": "10001001100001100100101100100110101011111001100111110011100001001111001122121112221222121112211211212121222122111212121122221221111222112111212111111111111111111111", "positions_angstrom": [[6.444, 9.184, 10.008], [10.329, 9.98, 5.58], [3.38, 1.358, 6.283], [6.757, 5.049, 8.476], [0.654, 9.366, 10.108], [6.169, 8.656, 5.779], [4.841, 9.188, 7.962], [6.73, 6.772, 13.564], [5.247, 6.01, 13.304], [3.032, 5.545, 5.354], [8.821, 7.913, 5.656], [7.364, 7.682, 6.323], [7.902, 3.769, 6.508], [8.513, 7.482, 10.288], [1.778, 8.619, 12.327], [0.332, 0.782, 6.398], [10.494, 8.426, 7.688], [3.965, 2.148, 9.316], [10.331, 9.633, 8.777], [9.469, 2.91, 8.504], [1.158, 4.002, 11.997], [4.723, 3.605, 9.104], [8.771, 4.81, 10.347], [4.994, 3.442, 13.409], [10.488, 4.592, 6.8], [1.016, 7.548, 5.389], [2.2, 4.094, 10.724], [3.54, 8.05, 6.017], [9.413, 3.357, 6.943], [4.868, 4.711, 12.357], [0.436, 4.834, 17.659], [0.295, 0.471, 8.001], [2.73, 2.62, 10.267], [10.304, 8.426, 6.058], [3.45, 4.843, 11.53], [1.853, 0.997, 5.962], [0.946, 9.898, 11.599], [7.681, 6.282, 12.364], [5.03, 2.624, 14.857], [9.678, 4.206, 13.477], [3.217, 9.445, 11.959], [9.912, 2.078, 6.076], [6.963, 6.157, 6.019], [7.219, 2.835, 9.811], [1.364, 4.738, 9.436], [3.625, 4.202, 6.121], [1.872, 6.428, 7.52], [10.236, 0.046, 12.382], [7.765, 8.535, 9.327], [3.957, 8.975, 10.584], [8.809, 3.21, 9.954], [2.334, 0.293, 11.59], [3.558, 1.579, 7.89], [3.666, 2.724, 5.431], [4.818, 0.829, 9.839], [4.972, 9.71, 9.531], [5.953, 4.659, 11.146], [4.324, 0.111, 5.816], [2.386, 6.914, 6.036], [5.187, 4.408, 6.488], [7.48, 7.823, 7.922], [8.798, 6.181, 11.209], [4.714, 9.126, 6.36], [2.556, 3.998, 7.344], [9.601, 2.346, 11.012], [0.359, 5.169, 12.907], [6.178, 4.069, 9.655], [3.356, 8.06, 15.893], [6.7, 4.818, 6.865], [1.29, 4.928, 7.756], [10.283, 6.279, 11.854], [8.764, 9.792, 9.154], [6.356, 5.702, 23.581], [1.106, 8.456, 21.821], [2.042, 1.732, 15.954], [1.098, 5.728, 21.629], [2.925, 1.822, 19.44], [8.341, 1.7, 13.611], [8.1, 4.458, 17.97], [4.61, 8.458, 21.809], [4.608, 0.483, 21.624], [6.356, 0.452, 23.577], [7.675, 7.079, 17.755], [2.854, 5.703, 23.575], [9.859, 9.576, 22.118], [8.104, 1.739, 23.214], [2.837, 4.983, 19.896], [8.105, 6.988, 23.211], [1.196, 0.786, 19.453], [7.998, 1.827, 17.77], [9.824, 4.464, 19.957], [4.606, 1.741, 23.208], [4.605, 3.206, 21.818], [4.481, 0.667, 19.591], [6.366, 4.501, 19.933], [9.856, 8.141, 23.646], [8.065, 10.277, 15.456], [8.147, 0.56, 19.45], [6.354, 8.143, 23.633], [4.686, 5.775, 19.506], [4.606, 6.993, 23.202], [8.201, 9.525, 18.11], [6.354, 2.893, 23.642], [1.013, 1.744, 14.333], [1.102, 3.204, 21.818], [9.853, 5.699, 23.581], [8.112, 8.453, 21.82], [10.138, 8.504, 18.362], [9.851, 4.323, 22.111], [9.852, 2.891, 23.638], [6.365, 7.05, 19.894], [9.78, 6.996, 19.619], [8.057, 5.914, 19.45], [2.852, 4.324, 22.111], [9.897, 9.834, 19.989], [2.859, 8.142, 23.632], [2.914, 8.832, 17.755], [9.859, 0.45, 23.59], [9.812, 3.174, 18.073], [4.382, 7.396, 18.336], [2.853, 2.892, 23.638], [2.859, 9.575, 22.107], [8.111, 0.477, 21.633], [4.607, 5.728, 21.625], [6.397, 9.86, 19.993], [1.104, 1.739, 23.21], [2.86, 0.451, 23.575], [6.502, 8.367, 13.76], [10.003, 7.772, 16.503], [6.084, 1.867, 19.339], [6.418, 3.394, 18.097], [6.356, 4.324, 22.112], [8.102, 3.199, 21.818], [1.103, 6.99, 23.21], [9.421, 2.988, 16.015], [9.854, 1.783, 19.591], [8.103, 5.727, 21.629], [0.975, 5.697, 19.387], [6.018, 8.501, 16.321], [4.678, 9.968, 17.966], [1.101, 0.481, 21.629], [2.995, 0.025, 16.018], [6.362, 9.576, 22.107], [6.286, 8.485, 18.433], [8.117, 8.237, 15.731], [1.104, 9.909, 17.911], [9.217, 8.209, 14.08], [7.279, 6.274, 15.03], [3.614, 2.883, 15.584], [2.837, 9.762, 19.918], [4.983, 4.766, 17.766], [1.02, 5.859, 14.18], [0.907, 8.039, 14.521], [9.635, 5.26, 15.647], [7.922, 1.727, 15.589], [4.092, 9.466, 13.269], [4.982, 6.352, 16.118], [4.693, 9.603, 15.161], [5.454, 1.044, 14.761], [10.108, 2.236, 12.955], [1.56, 7.447, 18.506], [8.156, 9.884, 13.074], [1.006, 2.039, 17.64], [6.258, 3.102, 15.902]]}, "structure_after_r2SCAN": {"cell_angstrom": [10.5, 10.5, 29.0], "elements": "O O Si O O O O Si O O O Si O O O Si O Si Si O O O O O O O Si O Si Si O O O Si O O Si O Si O Si O O O O Si O O Si O Si O O O O Si O O Si O O Si Si O O Si Si O Si Si O O O O Hf O O O O O O O O O Hf Hf O Hf Hf O O Hf O Hf O O O Hf O Hf Hf O O O O O O Hf Hf O O O Hf Hf O O Hf O Hf O O Hf O O O Hf O O O O Hf Hf O Hf O O O Hf O O O O Hf Hf Zr O O O O O O O Ca Ca Zr O Ca Zr O Zr O Ca O O", "tags": "10001001100001100100101100100110101011111001100111110011100001001111001122121112221222121112211211212121222122111212121122221221111222112111212111111111111111111111", "positions_angstrom": [[6.44, 9.217, 10.003], [10.329, 9.98, 5.58], [3.38, 1.358, 6.283], [6.757, 5.049, 8.476], [0.667, 9.37, 10.089], [6.169, 8.656, 5.779], [4.841, 9.188, 7.962], [6.676, 6.604, 13.38], [5.157, 5.885, 13.236], [3.032, 5.545, 5.354], [8.821, 7.913, 5.656], [7.364, 7.682, 6.323], [7.902, 3.769, 6.508], [8.482, 7.525, 10.309], [1.734, 8.648, 12.302], [0.332, 0.782, 6.398], [10.494, 8.426, 7.688], [3.956, 2.154, 9.312], [10.331, 9.633, 8.777], [9.469, 2.91, 8.504], [1.151, 4.001, 11.949], [4.723, 3.605, 9.104], [8.808, 4.845, 10.208], [4.687, 3.342, 13.16], [10.488, 4.592, 6.8], [1.016, 7.548, 5.389], [2.138, 4.09, 10.66], [3.54, 8.05, 6.017], [9.413, 3.357, 6.943], [4.733, 4.672, 12.206], [0.132, 4.554, 17.33], [0.295, 0.471, 8.001], [2.702, 2.626, 10.227], [10.304, 8.426, 6.058], [3.377, 4.942, 11.348], [1.853, 0.997, 5.962], [0.913, 9.944, 11.581], [7.646, 6.072, 12.227], [4.714, 2.663, 14.658], [9.566, 4.223, 13.308], [3.183, 9.447, 11.946], [9.912, 2.078, 6.076], [6.963, 6.157, 6.019], [7.226, 2.83, 9.803], [1.29, 4.726, 9.399], [3.625, 4.202, 6.121], [1.872, 6.428, 7.52], [10.15, 0.074, 12.282], [7.753, 8.555, 9.315], [3.932, 8.984, 10.563], [8.81, 3.233, 9.93], [2.321, 0.311, 11.584], [3.558, 1.579, 7.89], [3.666, 2.724, 5.431], [4.814, 0.838, 9.841], [4.953, 9.719, 9.528], [5.905, 4.63, 11.101], [4.324, 0.111, 5.816], [2.386, 6.914, 6.036], [5.187, 4.408, 6.488], [7.48, 7.823, 7.922], [8.804, 6.166, 11.133], [4.714, 9.126, 6.36], [2.556, 3.998, 7.344], [9.612, 2.386, 10.984], [0.32, 5.135, 12.817], [6.18, 4.051, 9.629], [2.97, 8.045, 15.652], [6.7, 4.818, 6.865], [1.29, 4.928, 7.756], [10.278, 6.289, 11.786], [8.759, 9.805, 9.138], [5.988, 5.433, 23.225], [0.738, 8.187, 21.464], [1.808, 1.774, 15.781], [0.73, 5.46, 21.273], [2.547, 1.506, 19.017], [8.013, 1.599, 13.311], [7.755, 4.33, 17.606], [4.242, 8.189, 21.452], [4.241, 0.214, 21.268], [5.989, 0.183, 23.22], [7.687, 7.071, 17.651], [2.486, 5.435, 23.219], [9.491, 9.307, 21.762], [7.736, 1.47, 22.857], [2.492, 4.698, 19.559], [7.737, 6.719, 22.854], [0.753, 0.514, 19.086], [7.6, 1.712, 17.411], [9.455, 4.187, 19.6], [4.238, 1.472, 22.851], [4.237, 2.938, 21.462], [4.136, 0.417, 19.217], [6.01, 4.251, 19.596], [9.488, 7.872, 23.289], [7.443, 10.18, 15.09], [7.728, 0.38, 19.077], [5.986, 7.875, 23.276], [4.319, 5.556, 19.165], [4.238, 6.724, 22.846], [7.821, 9.464, 17.673], [5.986, 2.624, 23.286], [0.9, 1.758, 14.125], [0.734, 2.935, 21.461], [9.485, 5.43, 23.225], [7.744, 8.184, 21.464], [9.629, 8.179, 18.074], [9.483, 4.054, 21.754], [9.485, 2.622, 23.282], [6.018, 6.771, 19.495], [9.508, 6.717, 19.43], [7.766, 5.676, 19.164], [2.485, 4.055, 21.754], [9.481, 9.572, 19.645], [2.491, 7.874, 23.276], [2.477, 8.574, 17.579], [9.491, 0.182, 23.234], [9.424, 2.936, 17.704], [3.996, 7.208, 18.069], [2.486, 2.624, 23.282], [2.491, 9.307, 21.751], [7.744, 0.208, 21.276], [4.239, 5.459, 21.269], [6.023, 9.604, 19.632], [0.736, 1.471, 22.854], [2.492, 0.183, 23.218], [6.514, 8.187, 13.438], [9.739, 7.58, 16.16], [5.708, 1.635, 18.95], [6.077, 3.26, 17.771], [5.988, 4.056, 21.756], [7.734, 2.931, 21.462], [0.735, 6.721, 22.853], [9.09, 2.773, 15.621], [9.434, 1.534, 19.237], [7.735, 5.458, 21.273], [0.639, 5.415, 19.063], [5.7, 8.141, 16.023], [4.387, 9.754, 17.544], [0.734, 0.212, 21.273], [2.701, 0.08, 15.805], [5.995, 9.307, 21.751], [5.984, 8.234, 18.087], [7.901, 8.21, 15.346], [0.665, 9.615, 17.616], [9.121, 8.392, 13.824], [7.295, 6.18, 14.825], [3.341, 3.008, 15.418], [2.518, 9.476, 19.554], [4.647, 4.637, 17.42], [0.947, 5.797, 14.116], [0.759, 8.005, 14.398], [9.378, 5.18, 15.443], [7.452, 1.618, 15.236], [4.083, 9.44, 13.24], [4.393, 6.196, 15.724], [4.428, 9.613, 15.204], [5.143, 1.091, 14.686], [9.854, 2.212, 12.952], [1.184, 7.141, 18.175], [7.928, 9.828, 12.657], [0.585, 1.783, 17.359], [5.989, 3.202, 15.576]]}, "run_times": ["melt and quench of 2 cells with the learned potential PET-MAD, 64 runs (164 atoms): 1,963 to 5,732 s each on 4 vCPUs (AMD EPYC, Intel Xeon).", "r²SCAN relaxation, 127 runs (164 atoms): 104 to 916 s each on 16 vCPUs (AMD EPYC, Intel Xeon).", "HSE06 single point, 4 runs (164 atoms): 477 to 692 s each on 16 vCPUs (AMD EPYC, Intel Xeon)."]}